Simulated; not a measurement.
{"formula": "La4Ni3Ir", "space_group": "Pmm2", "property": "electric field gradients and quadrupole couplings", "method": {"name": "r²SCAN", "program": "our DFT code", "known_error": "These runs use's own PAW data, which differ from the ground state's."}, "notes": ["The gradients are for atoms at rest. Vzz is the tensor's principal value of largest size. A coupling is the size of eQVzz/h, for the isotope's tabulated quadrupole moment Q (Stone, IAEA, INDC(NDS)-0833, 2021). A site's number counts its element's sites in the structure's order.", "Spin–orbit coupling is left out, which can move the gradients at and beside Ir. In our tests it moved some heavy elements' by next to nothing, and Bi's in Bi₂Se₃ by over half."], "structure": {"cell": {"a": 3.908, "b": 4.304, "c": 10.985}, "sites": [["La", "1a", 0, 0, 0], ["La", "1b", 0, 0.5, 0.2698], ["La", "1c", 0.5, 0, 0.5031], ["La", "1d", 0.5, 0.5, 0.7726], ["Ni", "1a", 0, 0, 0.704], ["Ni", "1b", 0, 0.5, 0.567], ["Ni", "1c", 0.5, 0, 0.2206], ["Ir", "1d", 0.5, 0.5, 0.054]], "relaxed_in": "r²SCAN", "starting_structure": "a calculated one from the Alexandria database"}, "values": {"sites": {"La1": {"Vzz_1e21_V_per_m2": 5.43, "asymmetry": 0.28, "isotope": "139La", "quadrupole_coupling_size_MHz": 27.1, "highest_NQR_line_MHz": 5.75}, "La2": {"Vzz_1e21_V_per_m2": 0.52, "asymmetry": 0.64, "isotope": "139La", "quadrupole_coupling_size_MHz": 2.61, "highest_NQR_line_MHz": 0.536}, "La3": {"Vzz_1e21_V_per_m2": 1.5, "asymmetry": 0.54, "isotope": "139La", "quadrupole_coupling_size_MHz": 7.49, "highest_NQR_line_MHz": 1.56}, "La4": {"Vzz_1e21_V_per_m2": 0.16, "asymmetry": 0.1, "isotope": "139La", "quadrupole_coupling_size_MHz": 0.806, "highest_NQR_line_MHz": 0.173}, "Ni1": {"Vzz_1e21_V_per_m2": 3.91, "asymmetry": 0.43, "isotope": "61Ni", "quadrupole_coupling_size_MHz": 15.3, "highest_NQR_line_MHz": 7.89}, "Ni2": {"Vzz_1e21_V_per_m2": 3.8, "asymmetry": 0.29, "isotope": "61Ni", "quadrupole_coupling_size_MHz": 14.9, "highest_NQR_line_MHz": 7.55}, "Ni3": {"Vzz_1e21_V_per_m2": 3.59, "asymmetry": 0.22, "isotope": "61Ni", "quadrupole_coupling_size_MHz": 14.0, "highest_NQR_line_MHz": 7.08}, "Ir": {"Vzz_1e21_V_per_m2": 13.7, "asymmetry": 0.16, "Vzz_axis": "along a", "isotope": "191Ir", "quadrupole_coupling_size_MHz": 269, "highest_NQR_line_MHz": 135}}}, "ground_state": {"method": "r²SCAN", "program": "our DFT code", "energy_above_hull_meV_per_atom": 22, "magnetic_order": "none"}, "notes_on_the_results": {"notes": ["By Löwdin's projections in our DFT code, Ir's d orbitals hold 8.15 electrons, and dxy + dx²−y² − (dxz + dyz)/2 − dz² is −0.05, with z along the axis of Vzz. These counts move charge from anions to cations, so they compare only between sites with like neighbours, and to about 0.03 electron. A positive imbalance makes Vzz more positive, but uneven p orbitals, which aren't counted, often outweigh it.", "The gradient at Ir is less sure than the known error says.", "The gradient at Ni1, Ni2 and Ni3 is less sure than the known error says. In our repeats of gradients over 0.3 × 10²¹ V/m² that passed our other checks, our DFT code's and VASP's sizes differed by over a quarter at 17 of 48 sites of Ni, against 4% of the sites of most other elements.", "At La1, La2, La3, La4, Ni1, Ni2 and Ni3, a coarser mesh of k-points may change the gradient by up to a quarter, or by 0.04 × 10²¹ V/m² where it is small."]}, "run_times": {"this_property": ["Our DFT code, r²SCAN single point with electric field gradients (8 atoms, 2,100 k-points): 35 s on 16 vCPUs (Intel Xeon).", "Our DFT code, r²SCAN single point with electric field gradients on a coarser k-mesh as a check (8 atoms, 1,040 k-points): 3.2 min on 4 vCPUs (Intel Xeon).", "Our DFT code, r²SCAN single point (8 atoms, 486 k-points): 79 s on 4 vCPUs (AMD EPYC).", "Together these used 27 vCPU-minutes."]}}